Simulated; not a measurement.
{"formula": "Fe5Al", "space_group": "Cmmm", "property": "Bader charges", "method": {"name": "r²SCAN, with Bader's analysis of the density", "program": "our DFT code", "known_error": "In our tests on over 100 crystals, our DFT code's and VASP's mean charges of an element differed by 0.01 e in the median, and by about 0.3 e at most, in perchlorates, where our DFT code's match a calculation with all the electrons."}, "notes": ["Sites are numbered by element in the order of the structure's list, and are given only where an element's atoms differ by 0.05 e or more.", "A Bader charge is not an oxidation state: in a salt it's usually smaller, and in an alloy it also counts how the atoms share the space.", "Our own script averages the atoms' charges, and gives any maximum of the density on a bond between two like atoms of a non-metal or metalloid to those atoms.", "Electrons between the atoms, as in an electride, count as an atom's unless the density has a maximum there.", "The remaining notes are on the crystal's structure and ground state.", "r²SCAN puts the magnetic metals Cr, Fe and Co too low in energy beside many of their compounds, so one that has been made can seem unstable, most of all where that element is among its competing phases.", "r²SCAN can give a metal moments that are too large, or that the real one lacks, and can choose the wrong order."], "values": {"mean_charges_e": {"Fe": -0.27, "Al": 1.34}, "charges_of_unlike_sites_e": {"Fe1": -0.75, "Fe2": -0.23, "Fe3": -0.06}, "mean_basin_volumes_Å3": {"Fe": 12.9, "Al": 7.8}}, "structure": {"cell": {"a": 4.01, "b": 11.975, "c": 3.002}, "sites": [["Fe", "2a", 0, 0, 0], ["Fe", "4i", 0, 0.3283, 0], ["Fe", "4j", 0, 0.1626, 0.5], ["Al", "2c", 0.5, 0, 0.5]], "relaxed_in": "r²SCAN", "starting_structure": "a calculated one from the Alexandria database"}, "ground_state": {"method": "r²SCAN", "program": "our DFT code", "energy_above_hull_meV_per_atom": 32, "magnetic_order": "ferromagnetic"}, "notes_on_the_results": {"notes": ["The remaining notes are on the crystal's structure and ground state.", "The crystal lies 32 meV per atom above another structure of this formula, one built by analogy with a form of Fe₄GaAl, in space group C2/m."]}, "run_times": {"this_property": ["Our DFT code, r²SCAN single point with Bader charges (6 atoms, 1,188 k-points, spin-polarised): 77 s on 4 vCPUs (AMD EPYC)."]}}